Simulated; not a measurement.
{"formula": "Na8Si7O18", "space_group": "R-3m", "property": "point defect", "of": {"defect": "O vacancy", "site": ["O", "18h", 0.0834, 0.9166, 0.0854]}, "method": {"name": "r²SCAN supercell at one k-point, searched from several starting structures in PBEsol, corrected for its size, and set against HSE06's band edges", "program": "VASP 6.6.1, with our DFT code for the band edges and the permittivity, and pydefect 0.10.1 for the correction", "known_error": "Seven anion vacancies' levels were 0.6 eV from measured ones on average; formation energies were 0.5 eV off for Schottky and Frenkel pairs, nearly all in halides, and a like calculation of neutral oxygen vacancies was 0.8 eV off."}, "notes": ["The remaining notes are on the crystal's structure and ground state.", "The measured crystal that matches it was made under high pressure, and may be only metastable at normal pressure.", "The gap in r²SCAN is typically 20 to 30% too narrow, by our tests."], "caution": "Some of these results are doubtful; see the notes after them.", "structure": {"cell": {"a": 9.896, "c": 12.995}, "sites": [["Na", "6c", 0, 0, 0.2349], ["Na", "9d", 0.5, 0, 0.5], ["Na", "9e", 0.5, 0, 0], ["Si", "3a", 0, 0, 0], ["Si", "18h", 0.1557, 0.8443, 0.5724], ["O", "18g", 0.2655, 0, 0.5], ["O", "18h", 0.0834, 0.9166, 0.0854], ["O", "18h", 0.1105, 0.8895, 0.6775]], "relaxed_in": "r²SCAN", "starting_structure": "a measured one from the Crystallography Open Database"}, "values": {"host_band_gap_eV": 6.5, "stable_charges": [2, 1, 0, -1], "transition_levels": [{"charges": "+2/+1", "above_valence_band_eV": 2.4, "below_conduction_band_eV": 4.11}, {"charges": "+1/0", "above_valence_band_eV": 3.42, "below_conduction_band_eV": 3.08}, {"charges": "0/-1", "above_valence_band_eV": 6.45, "below_conduction_band_eV": 0.06}], "formation_energy_with_fermi_level_at_valence_band_top_eV": {"+2": -4.22, "+1": -1.82, "0": 1.6, "-1": 8.04, "-2": 15.16}, "formation_energy_with_fermi_level_in_mid_gap_eV": 1.43, "growth_for_these_energies": {"favours_the_defect": "most", "chemical_potentials_from_elements_at_0_K_eV": {"O": -4.61}, "in_equilibrium_with": ["the phases into which the crystal would decompose, in its place", "elemental Si", "solid Na₂Si₂O₅ from the Materials Project", "solid Na₂SiO₃ from the Materials Project"]}, "opposite_growth": {"chemical_potentials_from_elements_at_0_K_eV": {"O": -1.1}, "in_equilibrium_with": ["the phases into which the crystal would decompose, in its place", "O₂ gas at 1000 K and 1 bar"], "adds_to_formation_energy_eV": 3.51}, "unpaired_electrons": {"+2": 0, "+1": 1, "0": 0, "-1": 1}, "capture_of_a_carrier": {"charge_before": 0, "captures": "hole", "zero_phonon_line_eV": 3.42, "relaxation_energy_eV": 1.75, "mean_phonon_energy_meV": 74, "huang_rhys_factor": 23.6, "classical_barrier_to_nonradiative_capture_eV": 0.4, "emission_peak_if_radiative_eV": 1.67, "emission_width_at_300_K_eV": 0.9}}, "ground_state": {"method": "r²SCAN", "program": "our DFT code", "energy_above_hull_meV_per_atom": 30, "magnetic_order": "none"}, "notes_on_the_results": {"notes": ["The perfect crystal gains by a distortion that a defect or a carrier set off in another calculation, so it is probably unstable at 0 K, and these numbers are for the undistorted form.", "Charges from +2 to −2 were calculated, in a supercell of 66 atoms whose images lie 9.9 Å apart. There, at one mean-value k-point, away from Γ, VASP relaxed 15 defect structures with PBEsol, and then, with r²SCAN, the best at each charge that the defect held. A relaxation stops, often at its first step in the second functional, once it is predicted to gain under 4 meV more in the first or 8 meV in the second, and that gain is counted. One that runs out of steps may have up to 50 meV left. The size correction (after Kumagai and Oba) uses a static permittivity of 6.4 to 8.5 by axis. Of two sites it is on the one that is lowest at a charge of +2, by 0.75 eV in PBEsol. Its other charges were started only there, and on another site its levels may differ.", "Aligned by the mean electrostatic potential, HSE06's valence-band top lies 0.85 eV below r²SCAN's, and its conduction-band bottom 0.23 eV above r²SCAN's, whose gap is 5.42 eV with the supercell's settings. Unless it is said below, a deep level stays put while those edges move, so its depth changes by that edge's shift.", "At a charge of +2, its 2 nearest Si (at first 1.62 to 1.81 Å away) move by 0.3 to 0.8 Å outwards. At a charge of +1, with one unpaired electron and 46% of the atoms' spin on one Si, its 2 nearest Si (at first 1.62 to 1.81 Å away) move about 0.2 Å outwards. At a charge of 0, its 2 nearest Si (at first 1.62 to 1.81 Å away) move by up to 0.1 Å outwards and 0.2 Å inwards. At a charge of −1, with one unpaired electron and 43% of the atoms' spin on one Si, its 2 nearest Si (at first 1.62 to 1.81 Å away) move by up to 0.3 Å inwards.", "These energies put the crystal 30 meV per atom above its competing phases of other formulas, so it is taken as level with them, which narrows the chemical potentials' range or fixes them.", "At a charge of 0 the defect can capture a hole from the valence-band top, which frees 3.42 eV. The atoms then move, by 2.8 amu^½ Å in mass-weighted distance, and give 1.75 eV to phonons, so the emission peaks at 1.67 eV. Of that relaxation, 0.58 eV is the correction for the cell's size, mostly for the ions' polarisation beyond it. The motion and its forces are only those within the cell. By the forces that set off that motion, the phonons' mean energy is 74 meV, and so the Huang–Rhys factor is 24. That makes the band 0.85 eV wide at half its height in the cold, and 0.90 eV at 300 K. The two states' parabolas cross 0.40 eV up, which is the classical barrier to capture without light. Any error in HSE06's gap passes into these energies. Stiff modes rule the phonons' mean energy, so the Huang–Rhys factor is a lower bound. In our tests in GaN, this method's emission peaks were 0.15 to 0.9 eV too low.", "It didn't settle on every site, so a lower one may have been missed.", "O₂ is taken as no richer than at 1000 K and 1 bar, and all else is at 0 K. With the Fermi level less than 2.11 eV above the valence-band top its energy is below zero, so it would form until it had pushed the Fermi level back.", "At a charge of −2, where it isn't stable, the last carriers may be the band's own, which only so small a cell holds near the defect. The level (0/−1) lies inside r²SCAN's own conduction band, and would leave the gap if it moved with that edge to HSE06's. The level (0/−1) lies so near the conduction-band bottom that the charge −1 may not be stable. HSE06 often makes so wide a gap too narrow, by a few tenths of an eV or, in the widest, by over 2 eV, so levels may lie further from one edge or both than is given, and one just inside the true gap may be missed. The edges' error also passes into the formation energies of charged states, and of those with a shallow or localised carrier."]}, "run_times": {"this_property": ["Our DFT code, r²SCAN single point (33 atoms, 32 k-points): 37 s on 4 vCPUs (Intel Xeon).", "Our DFT code, HSE06 single point with band energies (33 atoms, 3×3×3 k-mesh, bands at 3 k-points): 2.0 min on 16 vCPUs (Intel Xeon).", "Our DFT code, r²SCAN single point with band energies (33 atoms, 54 k-points, bands at 4 k-points): 28 s on 4 vCPUs (Intel Xeon).", "Our DFT code, r²SCAN DFPT Γ-point phonons, permittivity and Born charges with their ground state (33 atoms, 32 k-points, further k-points of its own for the field's response): 1.7 min on 16 vCPUs (Intel Xeon).", "pydefect, finite-size charge corrections, 18 runs: 2 to 3 s each on 4 vCPUs, summing to 40 s.", "Its runs, timed or not, include those on the perfect crystal, and any on an element, but not those behind its hull of competing phases."]}}